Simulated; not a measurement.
{"formula": "C14H8O3", "space_group": "C2/c", "property": "Bader charges", "method": {"name": "r²SCAN+rVV10, with Bader's analysis of the density", "program": "our DFT code", "known_error": "In our tests on over 100 crystals, our DFT code's and VASP's mean charges of an element differed by 0.01 e in the median, and by about 0.3 e at most, in perchlorates, where our DFT code's match a calculation with all the electrons."}, "notes": ["Sites are numbered by element in the order of the structure's list, and are given only where an element's atoms differ by 0.05 e or more.", "A Bader charge is not an oxidation state: in a salt it's usually smaller, and in an alloy it also counts how the atoms share the space.", "Our own script averages the atoms' charges, and gives any maximum of the density on a bond between two like atoms of a non-metal or metalloid to those atoms.", "The remaining notes are on the crystal's structure and ground state.", "In a crystal of molecules, the gap in r²SCAN+rVV10 was typically 35 to 45% narrower than by G₀W₀ in our tests."], "values": {"mean_charges_e": {"C": 0.21, "H": 0.08, "O": -1.18}, "charges_of_unlike_sites_e": {"C1": -0.01, "C2": -0.02, "C3": 0.01, "C4": -0.04, "C5": 0.01, "C6": 1.53, "C7": -0.02, "C8": -0.01, "H1": 0.05, "H2": 0.06, "H3": 0.09, "H4": 0.1, "O1": -1.13, "O2": -1.21}, "mean_basin_volumes_Å3": {"C": 9.1, "H": 6.4, "O": 16.6}}, "structure": {"cell": {"a": 14.308, "b": 9.513, "c": 7.502, "beta": 116.03}, "sites": [["C", "4e", 0, 0.0135, 0.25], ["C", "4e", 0, 0.8668, 0.25], ["C", "8f", 0.0531, 0.3669, 0.8445], ["C", "8f", 0.08, 0.2143, 0.8913], ["C", "8f", 0.085, 0.0819, 0.401], ["C", "8f", 0.0843, 0.2345, 0.4038], ["C", "8f", 0.1632, 0.1456, 0.0395], ["C", "8f", 0.1648, -0.0023, 0.0422], ["H", "8f", 0.0482, 0.4211, 0.9686], ["H", "8f", 0.1132, 0.422, 0.8192], ["H", "8f", 0.2295, 0.0567, 0.6583], ["H", "8f", 0.2265, 0.2021, 0.1555], ["O", "4e", 0, 0.3, 0.25], ["O", "8f", 0.1477, 0.3112, 0.5247]], "relaxed_in": "r²SCAN+rVV10", "starting_structure": "a measured one from the Crystallography Open Database"}, "ground_state": {"method": "r²SCAN+rVV10", "program": "our DFT code", "energy_above_hull_meV_per_atom": 193, "magnetic_order": "none"}, "notes_on_the_results": {"notes": ["The remaining notes are on the crystal's structure and ground state.", "Its volume ends 7% smaller than in the measured structure from which it began. The calculation leaves out thermal and zero-point expansion."]}, "run_times": {"this_property": ["Our DFT code, r²SCAN+rVV10 single point with Bader charges (50 atoms, 80 k-points): 29 s on 16 vCPUs (AMD EPYC)."]}}